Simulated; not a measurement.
{"formula": "BiSc(BO3)2", "space_group": "R-3", "property": "Seebeck coefficient against doping and temperature", "of": {"carriers": "electrons"}, "method": {"name": "Boltzmann equation at a constant relaxation time, on r²SCAN's bands with spin–orbit coupling", "program": "The DFT code and BoltzTraP2 26.3.1", "known_error": "In our only tests with gaps over 1 eV in r²SCAN, on three oxides and TiCoSb, whose gaps reach 2.2 eV, it fell short of all 14 measured coefficients, typically by a third."}, "notes": ["BoltzTraP2 interpolated the bands from 339 k-points that symmetry leaves distinct, and misses further points near the edges by about 1 meV.", "Each mass is that of one parabolic band with as many electrons and the same conductivity or Seebeck coefficient.", "The values without an axis are for grains of all orientations side by side.", "While one sign of carrier conducts, the coefficient depends on how the relaxation time changes with energy, and not on its length. The second set of values has scattering in proportion to the density of states, which in doped crystals missed measurements by more, nearly always falling short, and sometimes had the wrong sign.", "Doping only moves the Fermi level in the static crystal's bands, which is crude at 10²¹ per cm³. Phonon drag and polarons are left out, and whether the crystal can be so doped or so heated isn't calculated.", "The remaining notes are on the crystal's structure and ground state.", "With spin–orbit coupling a gap in r²SCAN is usually too narrow, so it needn't be nearer the real one than the gap without."], "caution": "Some of these results are doubtful; see the notes after them.", "structure": {"cell": {"a": 4.949, "c": 16.133}, "sites": [["Bi", "3a", 0, 0, 0], ["Sc", "3b", 0, 0, 0.5], ["B", "6c", 0, 0, 0.2438], ["O", "18f", 0.0341, 0.2937, 0.2448]], "relaxed_in": "r²SCAN", "starting_structure": "a calculated one, made by putting other elements into a structure from the Materials Project or the Crystallography Open Database and relaxing it with the learned potential PET-OMat"}, "values": {"net_doping_per_cm3": [1e+18, 1e+19, 1e+20, 1e+21], "seebeck_coefficient_microvolt_per_K": {"300 K": [-650, -452, -259, -100], "600 K": [-746, -548, -351, -165], "900 K": [-788, -590, -392, -197]}, "seebeck_coefficient_with_scattering_by_density_of_states_microvolt_per_K": {"300 K": [-586, -389, -198, -40], "600 K": [-678, -480, -283, -98], "900 K": [-730, -532, -334, -141]}, "seebeck_coefficient_by_axis_microvolt_per_K": {"a": {"300 K": [-650, -452, -258, -99], "600 K": [-744, -545, -348, -163], "900 K": [-785, -587, -389, -194]}, "c": {"300 K": [-652, -454, -261, -103], "600 K": [-749, -551, -354, -169], "900 K": [-792, -594, -396, -201]}}, "conductivity_over_relaxation_time_1e18_per_ohm_m_s": {"300 K": [0.017, 0.17, 1.6, 14], "600 K": [0.012, 0.12, 1.2, 10], "900 K": [0.0087, 0.087, 0.86, 7.7]}, "conductivity_over_relaxation_time_by_axis_1e18_per_ohm_m_s": {"a": {"300 K": [0.016, 0.16, 1.5, 12], "600 K": [0.011, 0.11, 1.1, 9.3], "900 K": [0.0079, 0.079, 0.78, 6.9]}, "c": {"300 K": [0.019, 0.19, 1.9, 16], "600 K": [0.014, 0.14, 1.4, 12], "900 K": [0.01, 0.1, 1.0, 9.2]}}, "fermi_level_above_the_conduction_band_bottom_eV": {"300 K": [-0.13, -0.07, -0.01, 0.09], "600 K": [-0.33, -0.21, -0.09, 0.05], "900 K": [-0.56, -0.38, -0.2, -0.01]}, "conductivity_mass_in_electron_masses": {"300 K": [1.7, 1.7, 1.7, 2.1], "600 K": [2.3, 2.3, 2.4, 2.7], "900 K": [3.2, 3.2, 3.3, 3.7]}, "seebeck_mass_in_electron_masses": {"300 K": [3.4, 3.4, 3.4, 3.6], "600 K": [3.5, 3.5, 3.5, 3.5], "900 K": [3.3, 3.3, 3.2, 3.1]}, "highest_power_factor_over_relaxation_time_1e10_W_per_m_K2_s": {"300 K": 15, "600 K": 28, "900 K": 30}, "doping_at_that_power_factor_per_cm3": {"300 K": 5e+20, "600 K": 9e+20, "900 K": 1e+21}, "seebeck_coefficient_at_that_power_factor_microvolt_per_K": {"300 K": -145, "600 K": -174, "900 K": -197}, "gap_of_these_bands_eV": 3.4}, "ground_state": {"method": "r²SCAN", "program": "dft", "energy_above_hull_meV_per_atom": 0, "magnetic_order": "none"}, "notes_on_the_results": {"notes": ["The bands have a gap of 3.40 eV, against a gap of 4.19 eV without spin–orbit coupling.", "Within 0.3 eV of their bottom, the conduction bands have minima at the zone-boundary point k = (0.5, 0, 0.5) (3 valleys) and at the zone-boundary point k = (0, 0, 1.5) (one valley, 0.15 eV higher). Here k is in the reciprocal axes of the conventional cell. Valleys with a barrier of under 15 meV between them count as one.", "The highest power factor is sought among the dopings of 10¹⁷ to 10²¹ per cm³ that give the coefficient the carriers' own sign, and leave the Fermi level within 0.5 eV of the gap. At 900 K it is still rising at one of those limits.", "The remaining notes are on the crystal's structure and ground state.", "Without spin–orbit coupling, a wide gap in r²SCAN of an oxide of Bi is typically within about 10% of the measured edge of absorption."]}, "run_times": {"this_property": ["r²SCAN+SOC single point with band energies, 2 runs (10 atoms, 98 k-points): 7 s (bands at 74 k-points) and 24 s (bands at 305 k-points) on 16 vCPUs (AMD EPYC).", "BoltzTraP2, band interpolation and Boltzmann transport (10 atoms, 4 bands, 339 irreducible k-points): 6 s on 4 vCPUs (Intel Xeon).", "BoltzTraP2, band interpolation and search for valleys (10 atoms, 4 bands, 339 irreducible k-points): 3 s on 4 vCPUs (Intel Xeon).", "Together these used 8.9 vCPU-minutes."]}}